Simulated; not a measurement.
{"material": "amorphous Sb₂₄S₇₆", "nominal_atomic_percent": {"S": 76.0, "Sb": 24.0}, "how_its_cells_were_made": "A learned potential (a NEP) cooled 6 melts of about 100 atoms (starting temperature 1200 K) at 0.7 K/ps, under 0.3 GPa, and another, PET-MAD, annealed them. VASP, in r²SCAN+rVV10 without spin, then relaxed each glass's atoms and volume at 0 K. The melts were cooled under a load, which was chosen to bring six trial glasses near their measured densities. So fast a quench leaves more disorder than a real glass has, and the composition may really crystallise or unmix.", "cell": "Number 4 of 6. One cell's values scatter about the glass's.", "atoms_in_the_cell": {"S": 76, "Sb": 24}, "structure": {"method": "A learned potential's quench, last relaxed in r²SCAN+rVV10 by our DFT code.", "cubic_cell_side_angstrom": 13.862, "positions_angstrom": {"S": [[5.48, 8.64, 9.5], [4.57, 6.11, 2.25], [13.13, 3.36, 7.01], [7.61, 12.06, 13.49], [6.72, 3.05, 3.85], [9.37, 7.63, 10.85], [8.62, 4.22, 11.51], [0.36, 6.8, 8.2], [6.22, 3.39, 9.1], [1.09, 7.8, 0.59], [7.37, 13.27, 3.05], [5.64, 13.71, 9.6], [13.21, 0.65, 12.97], [9.34, 11.54, 12.57], [13.73, 5.11, 12.93], [7.53, 6.91, 5.14], [12.88, 8.33, 7.86], [3.76, 13.63, 1.57], [8.45, 6.81, 13.8], [11.12, 6.55, 10.41], [10.67, 11.16, 0.25], [9.96, 12.79, 5.95], [13.2, 10.48, 2.07], [3.08, 4.84, 9.23], [10.55, 9.1, 5.27], [2.8, 9.7, 7.15], [2.24, 12.1, 9.77], [7.33, 10.44, 5.59], [9.68, 2.15, 1.98], [9.29, 5.52, 8.15], [2.85, 0.97, 12.44], [12.79, 4.27, 3.06], [1.19, 10.72, 6.42], [6.17, 9.71, 2.37], [4.98, 9.5, 0.51], [11.4, 8.13, 13.54], [3.89, 13.32, 13.37], [4.06, 2.56, 11.94], [2.25, 3.0, 3.0], [13.1, 12.83, 4.23], [3.66, 4.99, 0.76], [9.53, 1.28, 12.58], [10.05, 4.17, 5.06], [2.22, 8.85, 3.67], [13.84, 1.43, 11.16], [1.8, 13.28, 2.14], [3.59, 3.05, 1.4], [4.59, 4.99, 5.82], [10.84, 12.99, 1.17], [6.6, 1.71, 0.39], [0.66, 11.0, 12.59], [11.3, 5.03, 1.84], [4.18, 11.62, 4.44], [12.82, 13.75, 7.92], [13.72, 5.58, 9.7], [2.24, 8.47, 10.43], [8.31, 7.15, 1.95], [13.29, 9.95, 9.17], [2.17, 0.54, 5.88], [5.86, 7.96, 7.64], [6.5, 6.83, 13.12], [8.04, 9.24, 1.89], [10.23, 11.05, 8.89], [2.95, 7.02, 11.7], [4.24, 5.87, 10.58], [12.13, 2.42, 10.52], [6.55, 0.75, 6.34], [11.61, 10.28, 10.26], [3.11, 6.39, 5.68], [3.65, 3.27, 6.42], [12.87, 0.95, 4.34], [9.03, 1.31, 9.14], [5.79, 10.68, 9.62], [13.23, 5.77, 4.35], [13.25, 2.17, 0.48], [6.23, 8.93, 12.95]], "Sb": [[7.93, 4.75, 6.26], [3.82, 1.73, 4.47], [8.53, 0.18, 0.92], [7.67, 3.53, 1.62], [3.98, 2.47, 9.42], [11.89, 11.65, 6.99], [1.85, 12.37, 4.61], [8.45, 8.55, 6.76], [7.69, 5.96, 10.04], [2.86, 10.62, 11.61], [13.05, 7.24, 11.84], [11.78, 5.3, 6.4], [1.5, 10.29, 0.96], [2.32, 6.4, 3.26], [8.24, 1.18, 4.54], [11.62, 1.5, 6.5], [7.6, 13.29, 8.11], [9.35, 10.98, 4.26], [4.19, 9.19, 5.07], [7.38, 2.17, 11.03], [4.17, 12.04, 8.26], [11.69, 3.92, 13.41], [10.79, 0.3, 10.74], [12.73, 8.03, 1.69]]}}, "density": {"method": "The volume that VASP's r²SCAN+rVV10 gave after the learned potential's quench.", "known_error": "It was about 4% under the measured density in 32 chalcogenide glasses and films.", "g_per_cm3": 3.34}, "thermal_conductivity": {"method": "Calculated by the harmonic theory of Allen and Feldman, in r²SCAN+rVV10 without spin, by our plane-wave PAW DFT code. That relaxed the cell's atoms again at its volume, to 0.003 eV/Å, and found its force constants by perturbation theory, at 300 eV and Γ. They were interpolated to 4×4×4 wavevectors. The long-ranged forces of the Born charges are left out in this cell, where the filled and empty levels at that k-point, which may be a defect's, lie within 0.5 eV, and the levels there are smeared by 0.05 eV. A mode's diffusivity sums its couplings to the others by the heat flux, and we gave that sum's delta function a Gaussian's standard deviation of 0.51 meV, which is four spacings of the lower half of the modes. The modes have Bose–Einstein statistics, and the structure is frozen at every temperature. Anharmonicity, the long free paths of sound waves, any electrons' heat and a film's interfaces are left out.", "known_error": "It usually reads low, and it failed its check on changes. For about 35 chalcogenide glasses and films at room temperature, it gave a median of about 0.75 of the measured value, and 0.6 to 1.15 for eight in ten. Most bulk selenides read about 0.7, as did Ge₂Sb₂Te₅, the best-measured film, while one laboratory's films and two Te-rich glasses mostly read high. It followed the changes among bulk Ge–Ga–Se glasses, but among like tellurides it did worse than assuming none. Other temperatures are unchecked, and many such glasses soften or crystallise below 600 K.", "at_300_k_w_per_m_k": 0.181, "along_x_y_and_z_at_300_k_w_per_m_k": [0.139, 0.2, 0.204], "by_temperature_w_per_m_k": {"100 K": 0.156, "150 K": 0.169, "200 K": 0.176, "250 K": 0.179, "300 K": 0.181, "400 K": 0.183, "500 K": 0.184, "600 K": 0.185}}, "run_times": ["r²SCAN+rVV10 relaxation, perturbation theory and Allen–Feldman sums in our DFT code (100 atoms): 520 s on 16 vCPUs (AMD EPYC)."]}